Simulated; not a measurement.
{"formula": "Ti9ZnGa2", "space_group": "P4/mmm", "property": "plasma frequency and Fermi velocity", "method": {"name": "r²SCAN", "program": "The DFT code and BoltzTraP2 26.3.1", "known_error": "In our tests on 28 metals, its plasma frequencies missed the measured ones by 13% in the median and were mostly too high, most of all in the magnets Fe and FeSn, at 1.7 and 2.6 times the measured."}, "notes": ["BoltzTraP2 interpolated the bands from 2533 irreducible k-points. The sums over the Fermi surface are at 300 K, without spin–orbit coupling. The plasma frequency is Drude's, unscreened. All electrons are taken to have one mean free path λ, which isn't calculated. Correlations that make electrons heavier are left out.", "These are the figures of the magnetic order that is given, and can change much with that order.", "The remaining notes are on the crystal's structure and ground state.", "r²SCAN can give a metal moments that are too large, or that the real one lacks, and can choose the wrong order."], "structure": {"cell": {"a": 4.027, "c": 11.965}, "sites": [["Ti", "1a", 0, 0, 0], ["Ti", "2e", 0, 0.5, 0.5], ["Ti", "2g", 0, 0, 0.3327], ["Ti", "4i", 0, 0.5, 0.167], ["Zn", "1c", 0.5, 0.5, 0], ["Ga", "2h", 0.5, 0.5, 0.3325]], "relaxed_in": "r²SCAN", "starting_structure": "a calculated one from the Alexandria database"}, "values": {"plasma_frequency_eV": 2.48, "rms_fermi_velocity_1e5_m_per_s": 2.05, "resistivity_times_mean_free_path_1e-16_ohm_m2": 17.6, "lowest_plasma_frequency_eV": 2.48, "highest_plasma_frequency_eV": 2.49, "resistivity_times_mean_free_path_along_best_axis_1e-16_ohm_m2": 17.5, "resistivity_times_mean_free_path_along_worst_axis_1e-16_ohm_m2": 17.9}, "ground_state": {"method": "r²SCAN", "program": "dft", "energy_above_hull_meV_per_atom": 10, "magnetic_order": "antiferromagnetic"}, "notes_on_the_results": {"notes": ["The plasma frequency is 2.48 eV in the ab plane and 2.49 along c, with a root mean square of 2.48. On their own k-mesh, these sums have 0.91 states per eV and atom at the Fermi level.", "The resistivity times λ is 17.5 × 10⁻¹⁶ Ω m² in the ab plane and 17.9 along c, with a harmonic mean of 17.6."]}, "run_times": {"this_property": ["r²SCAN single point with band energies, 18 runs (24 atoms, 242 k-points, spin-polarised): from 48 s (bands at 36 k-points) to 3.9 min (bands at 422 k-points) on 16 vCPUs (AMD EPYC), summing to 46 min.", "BoltzTraP2, band interpolation and Boltzmann transport, 6 runs (24 atoms, 38 bands): from 5 s (36 irreducible k-points) to 59 s (2,533 irreducible k-points) on 4 vCPUs (Intel Xeon), summing to 1.8 min.", "Together these used 12 vCPU-hours."]}}